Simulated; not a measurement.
{"capacitor": "A film of wurtzite ZnO (0001), 8 cation planes thick, at the polar bulk's lattice, between Ir(111) electrodes", "model": "It's a periodic stack at 0 K, which starts as one domain with abrupt, coherent interfaces, though the search may move their outermost anions. One slab of the electrode joins the film's top to the next image's bottom, which shorts the capacitor. The cell's area is 27.1 Å², each plane has 3 of the film's cations, and the electrodes are strained onto it. Unless a change is named, the film starts stoichiometric, in whole bilayers. Polarisation is counted from the flat, layered form's, so it points to the metal-polar face.", "method": "Plane-wave PAW DFT in VASP 6.6.1 at 520 eV, with 6 irreducible k-points, Gaussian smearing of 0.15 eV and no spin. For each face the learned potential PET-MAD proposed structures, from a basin-hopping search of the registry and the outermost atoms' places, at one orientation of the electrode. Where it found several low ones, they were ranked by three DFT steps each, in a film of 6 cation planes whose middle was held as in the bulk. The whole stack's atoms and its third cell vector were then relaxed in r²SCAN+rVV10, with PET-MAD proposing the steps. Every other method is a single point on that structure. A barrier is the distance from the Fermi level to the film's band edge, extrapolated to its outermost cations along the straight line of the electrostatic potential at its middle's atoms, whose slope is the field. In a polar (001) fluorite that line is fitted with a tail from each face, which falls to 31% a plane, so its field is the one that the middle would have without the faces' distortions. r²SCAN+rVV10's edges are those of a crystal that repeats the film's middle, on a Γ-centred mesh and without spin–orbit coupling. Each other method's edges are those, moved by its difference from r²SCAN+rVV10 in the bulk. r²SCAN+rVV10, PBEsol, LDA and RPBE, whose gaps are too small, are each self-consistent in the whole stack. The values with HSE06's edges keep r²SCAN+rVV10's potential and Fermi level in the stack. The polarisation is the Berry phase of the crystal that repeats the middle, and the displacement field adds the electrons' response to the film's field, by PBEsol's optical permittivity. A layer's offset is null where it lacks a fifth or more of the bulk's anions. A contact is a pair within 1.2 times the sum of its covalent radii, and isn't a bond where anions lie between two metals.", "known_errors": "These ideal interfaces miss our marks against measured ones, which are rough, oxidised and full of defects. Our 52 barriers with HSE06's edges are a mean of 0.6 eV (28%) off, counting three that we couldn't calculate as wholly wrong, and their changes between electrodes 0.47 eV (94%), with 71% of signs right. In GaN the Fermi level always came out too near the valence band, by up to 1.2 eV. In our own tests, HSE06 in the whole stack differed from its edges alone by a mean of 0.15 eV, and by up to 0.7 (25%). An electrode twice as thick moved two stacks' barriers by up to 0.07 eV (3%), and Quantum ESPRESSO matched VASP's PBEsol barriers to a mean of 0.01 eV (under 1%). The barriers' changes on switching also miss our mark. Eight are a mean of 0.7 eV (130%) from measured ones, which is worse than guessing no change. SrRuO₃'s screening length on BaTiO₃ is 2.1 and 3.4 times two measured ones. An electrode twice as thick moved two stacks' changes by 0.05 eV (14 and 10%). Faces of nearly the same energy can have very different barriers, and the search can miss a lower one. Between HfO₂, Hf₀.₅Zr₀.₅O₂ and ZrO₂ on one electrode, beyond the usual shift between those films, 30% of the barriers differed by over 0.25 eV (14% of their mean), and the worst by 2.5 eV, which can reverse the change on switching. So such a difference may come from the face that was found, and not from the film or electrode.", "numerical_checks": "The relaxation took 5 DFT points, and left a largest force of 0.016 eV/Å. A single point with spin ended with no moment over 0.05 µB. A finer k-mesh moves PBEsol's barriers by up to 0.031 eV (4.3% of its gap), and the voltage across the film from 0.810 to 0.798 V (by 1%).", "doubts": ["Some of these results are doubtful; see the notes after them."], "the_film's_bulk": {"lattice": "stress-free", "atoms_in_its_cell": 4, "that_cell's_r²SCAN+rVV10_edges_A": [3.227, 3.227, 5.199], "angles_deg": [90.0, 90.0, 120.0], "gaps_eV": {"r²SCAN+rVV10": 1.19, "PBEsol": 0.71, "LDA": 0.76, "RPBE": 0.91, "HSE06": 2.55}, "the_polar_phase's_r²SCAN+rVV10_polarisation_across_the_film_uC_per_cm2": 85.2, "its_PBEsol_optical_permittivity": 4.97}, "the_electrodes": {"crystal": "fcc Ir", "face": "Ir(111)", "r²SCAN+rVV10_bulk_a_b_c_A": [3.847, 3.847, 3.847], "principal_strains_to_fit_the_film_percent": [2.8, 2.8], "atomic_planes": 5, "atoms_in_its_first_plane": {"Ir": 4}}, "on_switching": {"about": "The downward state is the upward one inverted. Each polarity has its own lowest interfaces, so these include any change in their bonding or registry, which a real electrode may not follow. The effective screening length is ε₀ times the barrier's change over the displacement field's, and is negative where that bonding outweighs the imperfect screening.", "either_electrode": {"electron_barrier_with_the_polarisation_pointing_away_less_towards_it_eV": {"r²SCAN+rVV10": -0.93, "PBEsol": -0.81, "LDA": -0.81, "RPBE": -0.86, "the_methods_agree_in_sign": "yes", "PBEsol_on_a_finer_k-mesh": -0.8}, "r²SCAN+rVV10_effective_screening_length_A": -0.046}}, "polarised_upwards": {"outcome": "It stays polar, with 103% of the bulk's polarisation across its middle.", "between_the_outermost_cation_planes_A": 18.32, "barriers_at_the_bottom_and_top_eV": {"HSE06's edges on r²SCAN+rVV10's line-up": {"for_electrons": [-0.02, 0.91], "for_holes": [2.57, 1.63]}, "r²SCAN+rVV10": {"for_electrons": [-0.47, 0.47], "for_holes": [1.65, 0.71]}, "PBEsol": {"for_electrons": [-0.67, 0.14], "for_holes": [1.38, 0.57]}, "LDA": {"for_electrons": [-0.66, 0.15], "for_holes": [1.41, 0.6]}, "RPBE": {"for_electrons": [-0.56, 0.3], "for_holes": [1.47, 0.61]}, "PBEsol_on_a_finer_k-mesh": {"for_electrons": [-0.64, 0.16], "for_holes": [1.35, 0.55]}}, "upward_field_in_the_film_MV_per_cm": {"r²SCAN+rVV10": 5.1, "PBEsol": 4.4, "LDA": 4.4, "RPBE": 4.7}, "r²SCAN+rVV10_in_the_middle": {"upward_polarisation_of_its_structure_at_no_field_uC_per_cm2": 87.7, "upward_displacement_field_uC_per_cm2": 90.0, "strain_across_the_film_percent": 0.3}, "r²SCAN+rVV10_cation_planes_from_the_bottom": {"height_A": [0.0, 2.6, 5.21, 7.82, 10.43, 13.03, 15.64, 18.32], "cations'_offset_above_their_layer's_anions_A": [0.62, 0.64, 0.65, 0.65, 0.65, 0.65, 0.65, 0.72], "that_offset_in_the_bulk_A": [0.63, 0.63, 0.63, 0.63, 0.63, 0.63, 0.63, 0.63], "states_at_the_Fermi_level_per_eV_and_cation": [0.054, 0.0047, 0.0014, 0.00049, 0.00032, 0.0016, 0.014, 0.069], "cations'_mean_Bader_charge_e": [1.25, 1.26, 1.27, 1.27, 1.27, 1.26, 1.26, 1.1]}, "r²SCAN+rVV10_interfaces": {"bottom": {"outermost_cations_to_the_electrode's_first_plane_A": 2.73, "that_plane's_buckling_A": 0.13, "outermost_non-metals'_heights_beyond_those_cations_A": {"O": [0.62, 0.62, 0.63]}, "contacts_from_the_film_to_the_electrode": [{"pair": "O–Ir", "per_nm2": 11.1, "shortest_and_mean_A": [2.17, 2.18]}, {"pair": "Zn–Ir", "per_nm2": 3.7, "shortest_and_mean_A": [2.63, 2.63]}], "Bader_charge_of_the_electrode's_nearer_half_e_per_nm2": 2.37, "outermost_non-metals'_mean_Bader_charges_e": {"O": -1.15}, "search": "PET-MAD relaxed 192 structures, and DFT tried 2. In J/m² over the chosen one they had 0.00, 0.06 in r²SCAN+rVV10, roughly, and 0.00, 0.04 on PET-MAD."}, "top": {"outermost_cations_to_the_electrode's_first_plane_A": 2.37, "that_plane's_buckling_A": 0.05, "outermost_non-metals'_heights_beyond_those_cations_A": {"O": [-0.72, -0.72, -0.71]}, "contacts_from_the_film_to_the_electrode": [{"pair": "Zn–Ir", "per_nm2": 25.9, "shortest_and_mean_A": [2.57, 2.75]}], "Bader_charge_of_the_electrode's_nearer_half_e_per_nm2": -2.01, "outermost_non-metals'_mean_Bader_charges_e": {"O": -1.24}, "search": "Of 192 structures relaxed on PET-MAD, no other was distinct and low enough to try in DFT."}}, "r²SCAN+rVV10_structure": {"formula": "O24Zn24Ir20", "cell_A": [[0.0, 5.59, 0.0], [-4.841, 2.795, 0.0], [-1.59, 0.914, 32.062]], "atoms_x_y_z_A": "Ir -2.37 4.23 -4.86; Ir -2.47 6.98 -4.86; Ir -4.81 5.53 -4.85; Ir -4.83 2.79 -4.83; Ir -1.61 2.78 -2.83; Ir -3.92 4.14 -2.70; Ir -1.61 5.70 -2.70; Ir -4.13 6.92 -2.69; O -1.59 6.39 -0.63; O -3.34 3.80 -0.62; O -4.71 6.60 -0.62; Zn -1.60 2.81 -0.20; Zn -3.21 5.60 0.10; Zn -4.83 2.81 0.11; O -1.61 2.81 1.80; O -3.22 5.60 2.04; O -4.83 2.81 2.05; Zn -3.18 3.72 2.60; Zn -0.03 3.71 2.60; Zn -1.61 0.99 2.61; O -3.20 3.73 4.56; O -0.01 3.73 4.56; O -1.61 0.97 4.57; Zn -4.83 2.81 5.19; Zn -3.22 5.61 5.19; Zn -1.60 2.81 5.25; O -4.84 2.81 7.16; O -3.23 5.60 7.16; O -1.61 2.81 7.20; Zn -1.61 0.94 7.82; Zn -3.23 3.74 7.82; Zn -4.83 6.54 7.82; O -1.61 0.93 9.78; O -3.23 3.73 9.78; O -4.84 6.53 9.78; Zn -1.61 2.80 10.42; Zn 0.00 0.01 10.43; Zn -3.22 5.60 10.43; O -1.63 2.79 12.38; O -0.02 5.59 12.39; O -3.23 5.59 12.39; Zn -3.24 3.72 13.02; Zn -0.01 3.72 13.02; Zn -1.63 6.52 13.06; O -3.23 3.71 14.98; O -0.01 3.71 14.98; O -1.62 6.51 15.03; Zn -4.83 8.36 15.64; Zn -3.25 5.57 15.64; Zn -1.62 2.81 15.65; O -4.81 8.34 17.60; O -1.61 2.80 17.60; O -3.25 5.55 17.60; Zn -1.61 6.49 18.15; Zn -3.22 3.70 18.40; Zn -4.83 6.49 18.41; Ir -4.00 7.88 20.67; Ir -4.02 5.09 20.67; Ir -1.58 3.71 20.68; Ir -1.59 6.49 20.72; Ir -0.78 2.31 22.83; Ir -3.21 3.70 22.83; Ir -3.21 6.50 22.83; Ir -0.78 5.09 22.83; Ir -4.82 3.69 25.01; Ir -2.39 5.10 25.01; Ir -2.39 2.30 25.01; Ir -4.82 6.49 25.02"}}, "notes_on_the_results": {"doubts": ["In this stack, in r²SCAN+rVV10 a band edge at a face is within 0.3 eV of the Fermi level or past it, so carriers may spill into the film and screen it more than they would with the true gap."]}, "run_times": ["r²SCAN+rVV10 relaxation of the film's bulk crystal in VASP (4 atoms): 208 s on 32 vCPUs (AMD EPYC).", "r²SCAN+rVV10, PBEsol, LDA, RPBE, TASK band edges of the film's bulk crystal in VASP (4 atoms): 60 s on 32 vCPUs (AMD EPYC).", "HSE06 band edges of the film's bulk crystal in VASP (4 atoms): 144 s on 32 vCPUs (AMD EPYC).", "r²SCAN+rVV10 Berry phases and PBEsol optical permittivity of the film's bulk crystal in VASP (4 atoms): 251 s on 32 vCPUs (AMD EPYC).", "r²SCAN+rVV10 relaxation of an electrode's bulk crystal in VASP (4 atoms): 359 s on 16 vCPUs (AMD EPYC).", "search for an interface's structure with the learned potential PET-MAD, 2 runs (44 atoms): 298 to 316 s each on 32 vCPUs (AMD EPYC).", "first relaxation of a capacitor with the learned potential PET-MAD, 3 runs (56 to 68 atoms): 12 to 21 s each on 8 vCPUs (Intel Xeon).", "r²SCAN+rVV10 relaxation of a capacitor in VASP, with steps from PET-MAD, 3 runs (56 to 68 atoms): 1,389 to 2,978 s each on 32 vCPUs (AMD EPYC).", "r²SCAN+rVV10 single point of a capacitor in VASP, with Bader charges by critic2 (68 atoms): 1,027 s on 32 vCPUs (AMD EPYC).", "PBEsol, LDA, RPBE single points of a capacitor in VASP (68 atoms): 845 s on 32 vCPUs (AMD EPYC).", "PBEsol single point of a capacitor in VASP (68 atoms): 466 s on 32 vCPUs (AMD EPYC).", "r²SCAN+rVV10 single point of a capacitor with spin in VASP (68 atoms): 1,505 s on 32 vCPUs (AMD EPYC).", "r²SCAN+rVV10 band edges and Berry phase of a crystal that repeats the film's middle in VASP (4 atoms): 82 s on 32 vCPUs (Intel Xeon)."]}